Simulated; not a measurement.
{"formula": "LiCoF4", "space_group": "P2_1/c", "property": "band gap and magnetic moments under pressure", "method": {"name": "r²SCAN+U (U = 2.3 eV on Co), from cells of slightly less and more volume with the shape and atoms relaxed, at 0 K", "program": "dft", "known_error": "In our tests of r²SCAN on nine mostly stiff crystals without moments, the gap's dE/d ln V was on average 1.0 eV from the measured one and its dE/dP 7 meV per GPa, though a soft crystal's error per GPa can be many times that, and those tests say nothing of a magnet's slopes."}, "notes": ["The remaining notes are on the crystal's structure and ground state.", "In our tests on five chlorides and bromides, the gap in r²SCAN with a U was up to 1.5 eV too narrow. We have tested no fluoride, whose gap may be several eV too narrow.", "r²SCAN+U can choose the wrong magnetic order, or give one to a crystal that really has none."], "caution": "Some of these results are doubtful; see the notes after them.", "values": {"gap_slope_with_pressure_meV_per_GPa": -1.5, "gap_slope_with_log_volume_eV": 0.1, "least_direct_gap_slope_with_log_volume_eV": 0.06, "log_moment_slope_with_log_volume": 0.03, "hydrostatic_bulk_modulus_GPa": 68.3}, "structure": {"cell": {"a": 5.431, "b": 4.653, "c": 5.567, "beta": 114.67}, "sites": [["Li", "2a", 0, 0, 0], ["Co", "2d", 0.5, 0, 0.5], ["F", "4e", 0.1739, 0.1853, 0.3678], ["F", "4e", 0.3541, 0.7078, 0.6607]], "relaxed_in": "r²SCAN+U (U = 2.3 eV on Co)", "starting_structure": "a measured one from the Crystallography Open Database"}, "ground_state": {"method": "r²SCAN+U", "program": "dft", "energy_above_hull_meV_per_atom": 0, "band_gap_eV": 2.78, "magnetic_order": "antiferromagnetic"}, "notes_on_the_results": {"notes": ["With 2% less and more volume (steps of 0.02 in ln V), and the shape and atoms relaxed, in the same magnetic order, the pressure changes by +1.43 and −1.30 GPa, which is a bulk modulus of 68.3 GPa. Each 1% of volume changes a by 0.36%, b by 0.42% and c by 0.18%, and the angles too.", "The r²SCAN+U gap changes by −1 meV when squeezed and by +3 meV when stretched, so dE/d ln V is 0.10 eV and dE/dP is −1.5 meV per GPa. The two sides differ, so that slope is rough.", "The least direct gap changes by 0 meV when squeezed and by +2 meV when stretched, so its dE/d ln V is 0.06 eV and its dE/dP is −0.9 meV per GPa. The two sides differ, so that slope is rough.", "The integral of the spin density's size, which is 0.64 μB per atom, changes by −0.06% when squeezed and by +0.05% when stretched, so d ln m/d ln V is 0.03.", "A slope of under 1 eV in the volume is within the method's error, so even its sign is unsure."]}, "run_times": {"this_property": ["r²SCAN+U relaxation in a fixed cell, 9 runs (24 atoms, 150 k-points, spin-polarised): from 24 s (2 steps) to 56 s (4 steps) on 16 vCPUs (AMD EPYC), summing to 5.9 min.", "r²SCAN+U single point with band energies, 3 runs (24 atoms, 150 k-points, spin-polarised): from 21 s (bands at 46 k-points) to 23 s (bands at 48 k-points) on 16 vCPUs (AMD EPYC), summing to 66 s.", "Together these used 1.9 vCPU-hours."]}}